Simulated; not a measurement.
{"formula": "C34H20N2O8", "space_group": "P-1", "property": "relaxed structure and formation energy", "method": {"name": "r²SCAN+rVV10", "program": "dft", "known_error": "On molecular and organic crystals with hydrogen in our tests, none with a Hubbard U, it put 14 formation energies 0.1 eV per atom below their measured enthalpies, and made volumes 5% too small, on average. Its competing phases and elements may have used any of our builds. Put on one zero, their energies agreed within 0.13 meV per atom in nine of ten, but about one magnetic run in fifty ended in another state."}, "notes": ["The hull is built from a list of measured and predicted phases of these elements, in the same method. Most of those were relaxed by a learned potential and then loosely by DFT, which in a few left the potential's cell as it was.", "The formation energy leaves out zero-point energy, which matters with so much hydrogen.", "The cohesive energy is relative to free atoms, and not to free molecules.", "An organic compound can lie far above the hull and still keep, since its bonds change only over high barriers.", "The groups are judged by their atoms' distances, and leave out bonds to metals.", "A label such as C1 counts that element's sites, in the structure's order.", "The formation energy is relative to graphite, H₂ molecules, O₂ molecules and N₂ molecules.", "Our list of phases has no other structure of this formula, so none was compared."], "caution": "Some of these results are doubtful; see the notes after them.", "values": {"formation_energy_eV_per_atom": -0.244, "energy_above_hull_meV_per_atom": 193, "cohesive_energy_eV_per_atom": 5.58, "band_gap_eV": 0.96, "gap_is_direct": false, "least_direct_gap_eV": 1.02, "density_g_per_cm3": 1.55, "volume_Å3_per_atom": 9.81, "magnetic_order": "none", "covalent_groups_of_non_metals_per_formula_unit": {"C14H8N2O8": 1, "C20H12": 1}, "dimensions_of_bonding": 0, "is_polar": false, "nearest_neighbours_Å": {"H–O": 1.02, "C–H": 1.08, "C–O": 1.21, "C–C": 1.37, "C–N": 1.39}, "neighbours": {"C1 and C12": "1 O at 1.21 Å, 1 N at 1.39 to 1.40 Å and 1 C at 1.48 Å", "C2, C4, C5, C6, C7 and C8": "3 C at 1.38 to 1.48 Å", "C3, C9, C11, C13, C14, C15 and C17": "1 H at 1.08 to 1.09 Å and 2 C at 1.37 to 1.41 Å (C–C–C 114 to 122°)", "C10": "2 H at 1.09 Å (108° apart), 1 N at 1.43 Å and 1 C at 1.51 Å (N–C–C 114°)", "C16": "2 O at 1.23 and 1.30 Å (126° apart) and 1 C at 1.51 Å", "H1, H2, H3, H4, H5, H6, H7, H8 and H10": "1 C at 1.08 to 1.09 Å", "H9": "1 O at 1.02 Å, facing 1 O at 1.53 Å (O–H···O 175°)", "O1, O3 and O4": "1 C at 1.21 to 1.23 Å", "O2": "1 H at 1.02 Å and 1 C at 1.30 Å", "N": "3 C (1 at 1.39, 1 at 1.40 and 1 at 1.43 Å)"}, "lowest_mixture_of_other_formulas": [{"formula": "C", "share_of_atoms": 0.523}, {"formula": "H2O", "space_group": "R-3", "share_of_atoms": 0.234, "formation_energy_eV_per_atom": -1.067, "structure_is_from": "the Materials Project"}, {"formula": "(NH4)2CO3·H2O", "space_group": "Pnma", "share_of_atoms": 0.133, "formation_energy_eV_per_atom": -0.855, "structure_is_from": "OQMD"}, {"formula": "NH3·H2O", "space_group": "Pbca", "share_of_atoms": 0.109, "formation_energy_eV_per_atom": -0.675}], "energy_above_that_mixture_meV_per_atom": 193}, "structure": {"cell": {"a": 7.184, "b": 8.675, "c": 10.739, "alpha": 79.06, "beta": 76.64, "gamma": 77.04}, "sites": [["C", "2i", 0.0441, 0.4214, 0.2501], ["C", "2i", 0.0415, 0.468, 0.3764], ["C", "2i", 0.0112, 0.1414, 0.8081], ["C", "2i", 0.055, 0.9655, 0.37], ["C", "2i", 0.1095, 0.9315, 0.2399], ["C", "2i", 0.1209, 0.0751, 0.551], ["C", "2i", 0.1292, 0.5643, 0.5384], ["C", "2i", 0.1757, 0.0418, 0.4173], ["C", "2i", 0.1773, 0.5332, 0.4119], ["C", "2i", 0.1702, 0.7134, 0.8277], ["C", "2i", 0.1815, 0.1779, 0.731], ["C", "2i", 0.2373, 0.6356, 0.6078], ["C", "2i", 0.2361, 0.1445, 0.6036], ["C", "2i", 0.281, 0.9752, 0.1601], ["C", "2i", 0.3411, 0.0843, 0.3341], ["C", "2i", 0.3249, 0.6103, 0.8972], ["C", "2i", 0.3932, 0.0507, 0.2069], ["H", "2i", -0.0341, 0.1677, 0.9065], ["H", "2i", 0.0365, 0.7405, 0.8992], ["H", "2i", 0.217, 0.8264, 0.7834], ["H", "2i", 0.3205, 0.9488, 0.0617], ["H", "2i", 0.3099, 0.5576, 0.3461], ["H", "2i", 0.275, 0.233, 0.768], ["H", "2i", 0.3714, 0.1749, 0.5465], ["H", "2i", 0.4331, 0.1453, 0.3667], ["H", "2i", 0.4559, 0.6169, 0.0357], ["H", "2i", 0.5228, 0.0864, 0.1449], ["O", "2i", 0.1623, 0.4319, 0.15], ["O", "2i", 0.3598, 0.6854, 0.981], ["O", "2i", 0.3895, 0.6834, 0.569], ["O", "2i", 0.404, 0.4749, 0.8755], ["N", "2i", 0.1257, 0.6406, 0.7321]], "relaxed_in": "r²SCAN+rVV10", "before_relaxation": {"source": "a measured one from the Crystallography Open Database", "space_group": "P-1", "cell": {"a": 7.302, "b": 8.91, "c": 10.784, "alpha": 80.31, "beta": 77.53, "gamma": 78.28}, "sites": [["C", "2i", 0.0357, 0.4252, 0.2509], ["C", "2i", 0.0366, 0.4703, 0.3771], ["C", "2i", 0.042, 0.1421, 0.7992], ["C", "2i", 0.0419, 0.965, 0.3709], ["C", "2i", 0.0835, 0.9307, 0.2429], ["C", "2i", 0.1267, 0.0747, 0.5457], ["C", "2i", 0.127, 0.565, 0.5387], ["C", "2i", 0.168, 0.0409, 0.4133], ["C", "2i", 0.1695, 0.5369, 0.4129], ["C", "2i", 0.1765, 0.7097, 0.8289], ["C", "2i", 0.203, 0.1772, 0.7198], ["C", "2i", 0.2351, 0.6363, 0.6089], ["C", "2i", 0.2458, 0.1441, 0.5944], ["C", "2i", 0.2481, 0.9741, 0.1597], ["C", "2i", 0.3247, 0.0822, 0.3264], ["C", "2i", 0.3267, 0.6112, 0.8974], ["C", "2i", 0.3634, 0.0486, 0.2013], ["H", "2i", 0.014, 0.1664, 0.8826], ["H", "2i", 0.063, 0.731, 0.891], ["H", "2i", 0.214, 0.806, 0.795], ["H", "2i", 0.2774, 0.9514, 0.0759], ["H", "2i", 0.2787, 0.5607, 0.3567], ["H", "2i", 0.2852, 0.2238, 0.7495], ["H", "2i", 0.3571, 0.169, 0.5415], ["H", "2i", 0.4059, 0.1336, 0.3523], ["H", "2i", 0.466, 0.617, 0.037], ["H", "2i", 0.47, 0.0775, 0.1452], ["O", "2i", 0.1489, 0.4378, 0.1521], ["O", "2i", 0.3718, 0.681, 0.9771], ["O", "2i", 0.3824, 0.6843, 0.5713], ["O", "2i", 0.3941, 0.4772, 0.8752], ["N", "2i", 0.1291, 0.6383, 0.7322]]}}, "measured": ["Measured at an unlisted temperature: a = 7.302 Å, b = 8.910 Å, c = 10.784 Å, α = 80.31°, β = 77.53° and γ = 78.28° (Barooah et al., CrystEngComm, 2006; COD 7203481). The relaxed volume is 5.6% smaller. In the measured cell, the relaxed fractional coordinates put every atom but H within 0.25 Å of its measured place, and every H within 0.41 Å. A measured place of H is often rough, above all where it was found with X-rays, which hardly see H and put it too near the atom that it is bonded to."], "notes_on_the_results": {"notes": ["DFT reaches this structure both by itself and after a learned potential has taken the relaxation's first steps. No distortion of lower symmetry was looked for, except any that an order of spins or orbitals brings, so the crystal may be unstable against one.", "Its volume ends 6% smaller than in the measured structure from which it began. The calculation leaves out thermal and zero-point expansion.", "The strongest bonds, judged by their lengths, form separate C₁₄H₈O₈N₂ and C₂₀H₁₂ groups, and the shortest contact between those is H–O at 1.53 Å. That joins two of one kind of part, and not parts of different kinds. Between atoms other than H it is O–O at 2.55 Å.", "No moments survive from a start with parallel spins.", "The band gap is indirect, from the zone-boundary point k = (0.5, 0.5, 0) to the zone-boundary point k = (0, 0.5, 0). The least direct gap lies at the zone-boundary point k = (0.5, 0.5, 0.5). Here k is in the reciprocal axes of the conventional cell.", "In our tests on crystals of molecules, so narrow a gap in r²SCAN+rVV10 was typically 25 to 40% narrower than HSE06's, which may itself be too narrow."]}, "run_times": {"relaxation_and_ground_state": ["The learned potential PET-MAD, first guess at the structure, which DFT may not use (64 atoms): 63 s on 4 vCPUs (AMD EPYC).", "r²SCAN+rVV10 single point, 2 runs (64 atoms, 18 k-points, spin-polarised): 15 to 17 s each on 16 vCPUs (AMD EPYC).", "r²SCAN+rVV10 relaxation, 4 runs (64 atoms): from 14 s (32 k-points, 2 steps) to 60 s (32 k-points, 16 steps) on 16 vCPUs (AMD EPYC), summing to 2.3 min.", "r²SCAN+rVV10 single point with band energies, 2 runs (64 atoms, 48 k-points): 25 s (bands at 37 k-points) and 44 s (bands at 128 k-points) on 16 vCPUs (AMD EPYC).", "Together these used 68 vCPU-minutes."]}}